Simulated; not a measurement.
{"formula": "Ba3CaSb2O9", "space_group": "C2/c", "property": "dielectric response", "method": {"name": "r²SCAN perturbation theory, at 0 K", "program": "dft", "known_error": "In our tests against measurements, in r²SCAN, electronic permittivities of main-group and closed-shell compounds were typically 4% too high (65 crystals), and static ones under 20 were 4% off (85, mostly measured at room temperature)."}, "notes": ["The indices and the reflectance, at normal incidence, hold well below the gap and above the vibrations, and the polarisability is by Clausius and Mossotti's relation. A single permittivity is a mean over directions, and the single index and the reflectance follow from the mean electronic permittivity. The principal indices are listed lowest first, and the birefringence is their spread.", "Tensors have x along a and y in the plane of a and b, and a Born tensor is that of the atom at its site's listed position, with a row for each direction of the field. An element's sites are numbered in the structure's order.", "The listed frequencies are harmonic, at Γ and transverse, with each degenerate set given once. Stability away from Γ wasn't calculated.", "The values leave out spin–orbit coupling.", "The remaining notes are on the crystal's structure and ground state.", "The gap in r²SCAN is typically 20 to 30% too narrow, by our tests."], "caution": "Some of these results are doubtful; see the notes after them.", "values": {"static_permittivity": 19.2, "electronic_permittivity": 3.61, "ionic_permittivity": 15.6, "refractive_index": 1.9, "principal_refractive_indices": [1.889, 1.891, 1.923], "birefringence": 0.033, "reflectance_below_the_gap": 0.096, "electronic_polarisability_Å3_per_formula_unit": 25.9, "static_permittivity_tensor": [[18.3, 0, -1.2], [0, 19.4, 0], [-1.2, 0, 19.8]], "electronic_permittivity_tensor": [[3.57, 0, 0.01], [0, 3.57, 0], [0.01, 0, 3.7]], "born_charges_e": [{"site": "Ba1", "mean": 2.66, "tensor": [[2.7, 0, 0.28], [0, 2.8, 0], [0.17, 0, 2.48]]}, {"site": "Ba2", "mean": 2.77, "tensor": [[2.81, 0.01, 0.02], [0.02, 2.76, -0.05], [-0.04, -0.08, 2.72]]}, {"site": "Ca", "mean": 2.74, "tensor": [[2.71, 0.02, -0.1], [0.01, 2.68, 0.04], [0.13, 0.01, 2.83]]}, {"site": "Sb", "mean": 4.1, "tensor": [[3.79, -0.01, -0.14], [0.01, 3.83, -0.04], [-0.02, 0.01, 4.68]]}, {"site": "O1", "mean": -2.07, "tensor": [[-1.69, 0, 0.18], [0, -2.14, 0], [0.11, 0, -2.37]]}, {"site": "O2", "mean": -2.16, "tensor": [[-1.9, 0.05, 0.06], [0.05, -2.46, -0.38], [0.06, -0.45, -2.11]]}, {"site": "O3", "mean": -2.14, "tensor": [[-2.18, -0.25, -0.36], [-0.25, -1.97, -0.22], [-0.42, -0.23, -2.28]]}, {"site": "O4", "mean": -2.06, "tensor": [[-2.0, 0.19, -0.04], [0.19, -1.81, 0.12], [-0.09, 0.11, -2.37]]}, {"site": "O5", "mean": -2.17, "tensor": [[-2.39, -0.31, 0.28], [-0.32, -2.01, 0.1], [0.31, 0.11, -2.11]]}], "infrared_active_frequencies_cm-1": [41, 48, 70, 78, 82, 87, 88, 88, 106, 109, 115, 125, 148, 176, 197, 212, 215, 220, 222, 261, 266, 267, 274, 279, 285, 287, 302, 308, 317, 329, 381, 386, 407, 410, 438, 473, 475, 511, 599, 666, 668, 668, 669, 721, 758], "permittivity_that_each_adds": [0.49, 0.18, 0.54, 0.94, 2.57, 1.07, 0.41, 0.33, 2.26, 1.39, 0.17, 0.96, 0.01, 0.07, 0.1, 0.08, 0.0, 0.0, 0.01, 0.58, 0.39, 0.26, 0.04, 0.24, 0.14, 0.02, 0.0, 0.12, 0.89, 0.0, 0.28, 0.27, 0.0, 0.0, 0.01, 0.06, 0.11, 0.19, 0.0, 0.17, 0.17, 0.0, 0.0, 0.07, 0.0], "other_optical_frequencies_cm-1": [13, 31, 54, 56, 75, 77, 84, 85, 89, 91, 106, 111, 117, 118, 136, 143, 162, 202, 212, 216, 217, 280, 301, 309, 312, 319, 374, 378, 394, 400, 409, 434, 473, 483, 572, 598, 662, 664, 665, 666, 759, 765], "highest_polar_longitudinal_frequency_cm-1": 759}, "structure": {"cell": {"a": 6.023, "b": 10.402, "c": 14.898, "beta": 92.04}, "sites": [["Ba", "4e", 0, 0.0066, 0.25], ["Ba", "8f", 0.0094, 0.3331, 0.5917], ["Ca", "4a", 0, 0, 0], ["Sb", "8f", 0.0201, 0.3339, 0.1544], ["O", "4e", 0, 0.4803, 0.25], ["O", "8f", 0.0448, 0.1729, 0.0914], ["O", "8f", 0.1939, 0.4111, 0.4285], ["O", "8f", 0.2165, 0.2624, 0.2632], ["O", "8f", 0.2217, 0.0888, 0.8964]], "relaxed_in": "r²SCAN", "starting_structure": "a measured one from the Crystallography Open Database"}, "ground_state": {"method": "r²SCAN", "program": "dft", "energy_above_hull_meV_per_atom": 0, "magnetic_order": "none"}, "notes_on_the_results": {"notes": ["Of the 15.6 that the ions add to the mean permittivity, 2.57 comes from the vibration at 82 cm⁻¹ (kinetic energy 55% Ba, 25% O and 19% Sb), 2.26 from that at 106 cm⁻¹ (60% Ba, 20% O and 18% Sb) and 1.39 from that at 109 cm⁻¹ (60% Ba, 25% O and 14% Sb). The lowest vibration that adds 0.1 or more is at 41 cm⁻¹ (43% Ba, 29% O and 22% Sb), and adds 0.49. The polar vibrations' mean frequency, weighted by what each adds and taken over inverse squares, is 96 cm⁻¹.", "The lowest optical vibration's kinetic energy is 90% O, and the highest one's 95% O.", "The lowest frequency is too near zero to tell whether the crystal would distort, since for such a vibration a real one under 20 cm⁻¹ can't be told from an imaginary one.", "The structure's symmetry forbids piezoelectricity."]}, "run_times": {"this_property": ["r²SCAN DFPT Γ-point phonons, permittivity and Born charges with their ground state (30 atoms, 24 k-points, further k-points of its own for the field's response): 1.9 min on 16 vCPUs (AMD EPYC)."]}}